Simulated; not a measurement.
{"material": "amorphous Zn₆₀In₂₄W₁₆ oxide", "family": "amorphous oxide semiconductors", "design": {"base": "Zn", "second": "W", "second_percent": 16, "third": "In", "third_percent": 24, "fourth": null, "fourth_percent": 0}, "nominal_atomic_percent": {"In": 9.84, "O": 59.02, "W": 6.56, "Zn": 24.59}, "method": "One cell of this glass, which learned potentials quenched from the melt and DFT then relaxed. One cell's values scatter about the glass's. Springs kept the hot anions from pairing. So fast a quench leaves more disorder than a real glass has, and the composition may really crystallise or unmix. VASP then calculated the cells in r²SCAN+rVV10 at one k-point, without spin. A cell counts as relaxed if no force is over 0.15 eV/Å. A learned potential proposes how the ions follow a strain or a field, and directions in which it slides are pinned. That can leave one cell's modulus a fifth too high. The moduli are Voigt's averages, an upper bound. Neighbours are counted within 1.32 times the cation's usual distance to its three nearest anions, and their means are over the cations. The mean bond length averages each kind of bond's median. The formation energy is from the elements' crystals and molecules, whose runs had their own cutoff and k-meshes, with no correction. The electrons' responses are plain r²SCAN's. ε∞ is from our DFT code, by perturbation theory on a 3×3×3 mesh, with the cells as VASP had relaxed them. The ions' part of κ is VASP's, with Born charges from a finite field at one k-point. The spectrum is VASP's, of independent electrons on a 3×3×3 mesh, with the empty bands raised by HSE06's shift. Tauc's line is fitted where α is 30,000 to 200,000 per cm, and no gap is given where it ends well below the cells' lowest transitions. The index is at 633 nm, from our DFT code's ε∞, with that spectrum's dispersion.", "check_against_measurements": {"summary": "Against measurements on dense films and bulk glasses of oxides and oxynitrides, this method's mean error, and its root-mean-square error in a change, were: density 1% low and 5% (45 cases); Young's modulus 18% low and 21% (29 cases); index 1% high and 3% (34 cases); dielectric constant κ 3% low and 37% (76 cases); Tauc gap 13% low and 23% (31 cases, and 1 with no value). Over amorphous materials of all sorts, they were 1% high and 2% for 50 bond lengths, and 1% high and 13% for 53 coordination numbers. No formation energy or thermal conductivity was compared. Those cases had ε∞ from VASP's finite field at one k-point, so the index and κ with our DFT code's ε∞ haven't been compared with measurements.", "properties": {"density": {"bar": "met", "least_change_taken_as_resolved": "12%"}, "Young's modulus": {"bar": "missed, with an error in a change of 21% (23% among films), against a bar of 11% and 64% for predicting no change", "least_change_taken_as_resolved": "26%"}, "refractive index": {"bar": "missed, with an error in a change of 4.1% among films, against a bar of 3.5% and 19% for predicting no change", "least_change_taken_as_resolved": "7%"}, "dielectric constant κ": {"bar": "missed, with an error in a change of 37% (45% among films), against a bar of 15% and 90% for predicting no change", "least_change_taken_as_resolved": "57%"}, "mean bond length": {"bar": "missed, with an error in a change of 2.7% among films, against a bar of 2% and 22% for predicting no change", "least_change_taken_as_resolved": "4%"}, "mean coordination number": {"bar": "missed, with an error in a change of 13% (15% among films), against a bar of 10% and 69% for predicting no change", "least_change_taken_as_resolved": "17%"}}}, "atoms_in_the_cell": {"In": 10, "O": 61, "W": 7, "Zn": 25}, "density_g_per_cm3": 6.42, "youngs_modulus_gpa": 85.043, "mean_coordination": 4.81, "mean_bond_length_angstrom": 2.02, "formation_energy_ev_per_atom": -1.816, "static_dielectric_constant": 16.956, "refractive_index": 2.128, "tauc_gap_ev": 3.248, "bulk_modulus_gpa": 80.366, "shear_modulus_gpa": 32.125, "electronic_dielectric_constant": 4.302, "hse06_gap_between_levels_at_gamma_ev": 3.131, "failures": [], "structure_from_the_learned_potential": {"cubic_cell_side_angstrom": 10.967, "positions_angstrom": {"In": [[8.488, 5.445, 7.729], [10.177, 2.924, 8.99], [6.806, 6.185, 2.512], [5.33, 8.772, 2.518], [7.906, 0.442, 9.364], [5.245, 5.136, 7.12], [3.104, 3.247, 9.248], [2.848, 6.215, 1.36], [5.479, 5.919, 10.46], [10.713, 6.645, 10.314]], "O": [[7.175, 8.213, 1.44], [0.749, 2.339, 2.023], [5.914, 10.689, 9.819], [6.763, 4.885, 0.856], [9.537, 8.473, 10.037], [0.341, 5.26, 7.038], [3.378, 4.82, 7.928], [6.077, 7.849, 9.788], [3.937, 1.903, 7.746], [3.829, 9.332, 9.177], [1.229, 7.404, 9.083], [9.59, 3.905, 1.747], [0.064, 7.214, 4.062], [2.188, 8.265, 1.092], [9.228, 6.761, 0.914], [1.121, 10.694, 0.742], [9.183, 1.064, 2.525], [3.16, 1.34, 10.338], [8.68, 9.099, 4.927], [2.876, 0.573, 2.881], [3.718, 8.865, 4.208], [5.735, 1.656, 1.475], [9.13, 3.528, 7.127], [6.624, 5.108, 8.781], [5.625, 3.224, 6.151], [3.569, 4.231, 2.004], [1.235, 9.537, 3.392], [6.359, 10.572, 3.03], [9.915, 0.995, 5.602], [5.313, 7.902, 7.237], [2.569, 6.058, 3.462], [5.027, 10.605, 7.235], [7.044, 5.612, 6.11], [3.445, 6.216, 10.344], [9.889, 9.152, 1.999], [8.315, 3.055, 4.073], [1.558, 0.606, 5.38], [8.226, 10.485, 0.293], [1.034, 3.154, 10.171], [7.012, 0.885, 5.723], [9.59, 5.01, 9.591], [1.783, 7.624, 6.357], [0.063, 3.085, 4.335], [8.495, 5.893, 3.638], [4.491, 0.998, 4.992], [10.616, 9.751, 6.831], [9.165, 7.16, 6.798], [5.625, 4.398, 3.499], [4.226, 5.802, 5.336], [2.956, 3.333, 4.563], [0.76, 5.817, 1.076], [4.902, 6.841, 1.688], [4.05, 10.003, 1.333], [4.909, 3.669, 10.269], [1.561, 10.715, 7.995], [8.294, 2.566, 10.188], [9.656, 0.933, 8.289], [6.724, 1.745, 8.05], [6.261, 7.645, 4.078], [7.432, 9.64, 8.087], [0.71, 2.281, 7.432]], "W": [[3.799, 4.712, 3.884], [5.351, 1.394, 6.607], [8.776, 8.714, 0.717], [2.192, 9.933, 1.895], [5.661, 9.12, 8.597], [9.721, 2.671, 3.081], [0.299, 0.58, 6.747]], "Zn": [[2.007, 6.075, 7.611], [4.753, 0.519, 0.138], [3.259, 0.21, 8.669], [8.853, 9.068, 6.97], [3.091, 10.547, 4.858], [10.931, 3.671, 6.16], [8.47, 4.364, 0.152], [10.873, 6.744, 5.923], [7.013, 4.135, 4.912], [1.73, 1.966, 3.752], [7.48, 10.456, 4.553], [1.519, 1.57, 0.358], [5.271, 3.512, 1.245], [7.963, 7.148, 5.067], [10.122, 6.283, 2.608], [8.42, 1.778, 6.701], [4.861, 0.94, 3.071], [2.019, 7.712, 4.422], [6.56, 3.166, 9.357], [1.129, 8.826, 7.747], [2.825, 8.006, 10.047], [10.299, 9.035, 3.916], [7.427, 0.63, 1.685], [0.687, 3.966, 1.01], [4.85, 7.753, 5.392]]}}, "structure_relaxed_by_dft": {"cubic_cell_side_angstrom": 10.928, "positions_angstrom": {"In": [[8.496, 5.433, 7.704], [10.143, 2.89, 8.956], [6.785, 6.144, 2.524], [5.3, 8.733, 2.481], [7.87, 0.439, 9.316], [5.248, 5.236, 7.13], [3.086, 3.24, 9.21], [2.818, 6.166, 1.366], [5.453, 5.915, 10.439], [10.677, 6.612, 10.271]], "O": [[7.128, 8.17, 1.403], [0.722, 2.305, 2.045], [5.871, 10.636, 9.767], [6.732, 4.865, 0.864], [9.504, 8.426, 9.975], [0.328, 5.272, 7.059], [3.381, 4.795, 7.882], [6.021, 7.827, 9.736], [3.894, 1.838, 7.724], [3.778, 9.302, 9.096], [1.225, 7.385, 9.055], [9.526, 3.849, 1.744], [0.065, 7.219, 4.059], [2.144, 8.213, 1.126], [9.167, 6.714, 0.889], [1.1, 10.641, 0.71], [9.179, 1.006, 2.547], [3.155, 1.365, 10.333], [8.626, 9.073, 4.925], [2.883, 0.586, 2.819], [3.698, 8.836, 4.146], [5.748, 1.66, 1.452], [9.107, 3.512, 7.1], [6.642, 5.112, 8.773], [5.581, 3.238, 6.173], [3.531, 4.183, 2.011], [1.211, 9.562, 3.405], [6.323, 10.527, 2.99], [9.911, 0.995, 5.515], [5.27, 7.774, 7.217], [2.537, 6.01, 3.465], [5.041, 10.512, 7.142], [7.048, 5.599, 6.094], [3.407, 6.183, 10.308], [9.834, 9.092, 2.002], [8.267, 3.016, 4.07], [1.609, 0.629, 5.378], [8.208, 10.449, 0.27], [1.021, 3.148, 10.145], [6.994, 0.901, 5.689], [9.57, 4.967, 9.562], [1.844, 7.605, 6.334], [0.079, 3.127, 4.316], [8.488, 5.868, 3.632], [4.493, 1.011, 4.955], [10.63, 9.695, 6.7], [9.152, 7.158, 6.801], [5.608, 4.37, 3.493], [4.217, 5.788, 5.321], [2.945, 3.305, 4.603], [0.729, 5.793, 1.107], [4.868, 6.791, 1.683], [4.018, 9.929, 1.277], [4.886, 3.683, 10.215], [1.49, 10.692, 8.025], [8.277, 2.529, 10.147], [9.619, 0.899, 8.21], [6.681, 1.727, 8.028], [6.244, 7.626, 4.054], [7.407, 9.593, 8.057], [0.711, 2.292, 7.405]], "W": [[3.784, 4.679, 3.896], [5.33, 1.413, 6.583], [8.733, 8.673, 0.694], [2.17, 9.906, 1.89], [5.62, 9.1, 8.524], [9.693, 2.634, 3.091], [0.31, 0.585, 6.702]], "Zn": [[2.019, 6.065, 7.61], [4.739, 0.511, 0.152], [3.195, 0.215, 8.694], [8.851, 9.066, 6.958], [3.118, 10.51, 4.846], [0.006, 3.695, 6.134], [8.433, 4.366, 0.151], [10.859, 6.758, 5.921], [6.989, 4.107, 4.919], [1.74, 1.967, 3.751], [7.414, 10.408, 4.529], [1.511, 1.566, 0.387], [5.242, 3.5, 1.231], [7.954, 7.135, 5.056], [10.112, 6.271, 2.595], [8.41, 1.786, 6.621], [4.865, 0.964, 3.05], [2.005, 7.69, 4.384], [6.542, 3.169, 9.317], [1.156, 8.801, 7.714], [2.809, 7.996, 10.049], [10.261, 9.061, 3.936], [7.434, 0.632, 1.682], [0.65, 3.938, 1.028], [4.818, 7.747, 5.36]]}}, "run_times": ["r²SCAN response to a field in our DFT code, 4 runs (99 to 103 atoms): 33 to 34 s each on one H100."]}